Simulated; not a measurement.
{"formula": "ScRh2Al", "space_group": "Fm-3m", "property": "surface energy and work function", "of": {"face": "(1 1 1)", "terminations": ["Sc, with Rh at 0.89 Å beneath it as cut", "Rh, with Al at 0.89 Å beneath it as cut"]}, "method": {"name": "r²SCAN on a slab", "program": "dft", "known_error": "In our r²SCAN tests, work functions were 0.2 eV too low on average and up to 0.7 (37 faces of 16 crystals), and five elements' mean surface energies within 21% of measurement; compounds' are untested."}, "notes": ["The surface stress is rough: in our test on one face of a metal, it went from 0.8 to 1.9 N/m with the mesh and the thickness.", "The cut breaks 24.2 Sc–Rh (2.68 Å), 18.1 Rh–Rh (3.09 Å), 18.1 Sc–Al (3.09 Å) and 12.1 Rh–Al (2.68 Å) bonds per nm², for the two new faces together.", "The slab's two sides differ, so its energy and stress are their means, and any pair of numbers is in the order of the terminations.", "The slab is bare and stoichiometric. A learned potential (PET-OMat) chose its cut and starting positions, from which r²SCAN relaxed it, with its middle held. A reconstruction may have been missed, and no other thickness was tried."], "values": {"mean_surface_energy_J_per_m2": 2.32, "work_function_eV": [2.71, 4.7], "mean_tensile_surface_stress_averaged_over_directions_N_per_m": 2.7, "outer_atoms_move_out_from_slab_middle_A": [{"Sc": -0.02}, {"Rh": -0.26}]}, "structure": {"cell": {"a": 6.184}, "sites": [["Sc", "4a", 0, 0, 0], ["Rh", "8c", 0.25, 0.25, 0.25], ["Al", "4b", 0.5, 0.5, 0.5]], "relaxed_in": "r²SCAN", "starting_structure": "a calculated one from the Open Quantum Materials Database", "slab": {"atoms": 16, "thickness_A": 14.3, "surface_cell": {"a": 4.37, "b": 4.37, "gamma": 120.0}}}, "ground_state": {"method": "r²SCAN", "program": "dft", "energy_above_hull_meV_per_atom": 0, "magnetic_order": "none"}, "notes_on_the_results": {"notes": ["Another cut of this face gives 2.31 J/m²."]}, "run_times": {"this_property": ["The learned potential PET-OMat, first guess at the structure, which DFT may not use (4 atoms): 19 s on 4 vCPUs (AMD EPYC).", "The learned potential PET-OMat, screening and relaxations of candidate slabs, 3 runs (at most 112 atoms): from 20 s (1 face) to 53 s (8 faces) on 16 vCPUs, summing to 1.7 min.", "r²SCAN relaxation in a fixed cell, 5 runs (cell with vacuum): from 19 s (28 atoms, 54 k-points, 4 steps) to 64 s (32 atoms, 45 k-points, 6 steps) on 16 vCPUs, summing to 2.7 min.", "r²SCAN single point, 5 runs: from 17 s (28 atoms, 117 k-points, cell with vacuum) to 92 s (32 atoms, 104 k-points, cell with vacuum) on 16 vCPUs, summing to 3.1 min.", "r²SCAN single point, 5 runs: from 61 s (4 atoms, 3,211 k-points) to 1.9 min (4 atoms, 3,510 k-points) on 4 vCPUs (Intel Xeon), summing to 7.1 min.", "Together these used 2.5 vCPU-hours.", "These runs were for 5 cuts of its faces together."]}}